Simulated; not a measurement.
{"formula": "Sr2NiTaO6", "space_group": "Fm-3m", "property": "magnetic moments under pressure", "method": {"name": "r²SCAN+U (U = 2.4 eV on Ni), from cells of slightly less and more volume with the shape and atoms relaxed, at 0 K", "program": "dft", "known_error": "In our tests of r²SCAN on three strongly magnetic metals, the net moment's fall with pressure was within 12% of the measured one in two of them, but three times too small in YFe₂, and in 29 crystals whose d ln m/d ln V was 1 or more, another meta-GGA found no magnetic order in half, and typically differed by a factor of two in the rest."}, "notes": ["The values leave out spin–orbit coupling.", "The remaining notes are on the crystal's structure and ground state.", "r²SCAN+U can choose the wrong magnetic order, or give one to a crystal that really has none."], "caution": "The crystal's structure or ground state is in some doubt; see the notes after the results.", "structure": {"cell": {"a": 7.855}, "sites": [["Sr", "8c", 0.25, 0.25, 0.25], ["Ni", "4a", 0, 0, 0], ["Ta", "4b", 0.5, 0.5, 0.5], ["O", "24e", 0.2496, 0, 0]], "relaxed_in": "r²SCAN+U (U = 2.4 eV on Ni)", "starting_structure": "a calculated one from the Alexandria database"}, "values": {"log_moment_slope_with_log_volume": 2.14, "hydrostatic_bulk_modulus_GPa": 159}, "ground_state": {"method": "r²SCAN+U", "program": "dft", "energy_above_hull_meV_per_atom": 32, "magnetic_order": "ferromagnetic", "kind_of_order_is_decided_in_this_method": false}, "notes_on_the_results": {"notes": ["With 2% less and more volume (steps of 0.02 in ln V), and the shape and atoms relaxed, in the same magnetic order, the pressure changes by +3.35 and −3.02 GPa, which is a bulk modulus of 159 GPa.", "The integral of the spin density's size, which is 0.17 μB per atom, changes by −4.15% when squeezed and by +4.41% when stretched, so d ln m/d ln V is 2.14. The net moment doesn't change.", "The remaining notes are on the crystal's structure and ground state.", "The magnetic order is undecided, since the lowest states are too close to rank with confidence.", "The Ni ions lie on a symmetry axis and, by a rough count from the net moment, may have their d level partly filled, and no run started from a Jahn–Teller distortion that alternates from ion to ion. So r²SCAN+U could have missed a gap that needs such a distortion, or an order of the orbitals or charges.", "The crystal comes out as a metal with its U, which suits insulators: a U favours moments, and an order of charges or orbitals that would open a gap can be missed."]}, "run_times": {"this_property": ["r²SCAN+U relaxation in a fixed cell, 3 runs (10 atoms, 9×9×9 k-mesh, spin-polarised): from 11 s to 12 s (both of those: 3 steps) on 16 vCPUs (Intel Xeon), summing to 35 s."]}}